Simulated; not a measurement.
{"formula": "MnNbVO6", "space_group": "Cm", "property": "magnetic ordering temperature, exchange couplings and magnons", "method": {"name": "r²SCAN+U (U = 1.7 eV on Mn and 1 eV on V) fit to collinear orders' energies, with a classical Monte Carlo", "program": "The DFT code and UppASD 6.0.2", "known_error": "On oxides and fluorides with a U it was mostly too low, and came within a quarter of the measured ordering temperature for 7 of 9 in our first test but only 1 of 11 in a second, where it gave 0.1 to 2 times the measured one, and it was far too high for a ferromagnetic iodide."}, "notes": ["The couplings are from the energies of collinear orders, with the relaxed crystal held. 18 runs were made, in cells of up to 36 atoms. The k-meshes have 24 to 60 points.", "The magnons are from linear spin-wave theory without anisotropy.", "The Curie–Weiss temperature is much rougher than an ordering temperature, and can have the wrong sign where couplings compete.", "A coupling's neighbours are the number of such pairs that an atom of its first site has, on average.", "With the same couplings, quantum spins S would have mean-field and Curie–Weiss temperatures (S + 1)/S times as large as these classical ones.", "With a U the couplings and magnons may still be too strong. Classical spins order too low, which can hide that in the temperature.", "The remaining notes are on the crystal's structure and ground state.", "In our tests on oxides of divalent Mn or Ni, the gap in r²SCAN with a U was mostly too narrow, by up to 1.8 eV.", "r²SCAN+U can choose the wrong magnetic order, or give one to a crystal that really has none."], "values": {"neel_temperature_K": 18, "mean_field_temperature_K": 32, "curie_weiss_temperature_K": 27, "model_keeps_the_order": true, "magnon_bandwidth_meV": 5.6, "fastest_magnon_speed_km_per_s": 0.4, "slowest_magnon_speed_km_per_s": 0.17, "mean_spins_with_what_they_induce_μB": {"Mn": 5.0}, "chief_couplings": [{"pair": "Mn–Mn", "distance_Å": 3.65, "neighbours": 2, "spins": "parallel", "J_meV": 2.99}, {"pair": "Mn–Mn", "distance_Å": 5.12, "neighbours": 4, "spins": "parallel", "J_meV": 0.43}, {"pair": "Mn–Mn", "distance_Å": 6.73, "neighbours": 4, "spins": "opposed", "J_meV": 0.03}, {"pair": "Mn–Mn", "distance_Å": 6.77, "neighbours": 2, "spins": "opposed", "J_meV": -0.32}, {"pair": "Mn–Mn", "distance_Å": 7.27, "neighbours": 4, "spins": "parallel", "J_meV": -0.02}]}, "structure": {"cell": {"a": 9.576, "b": 3.645, "c": 6.77, "beta": 114.39}, "sites": [["Mn", "2a", 0, 0, 0], ["Nb", "2a", 0.1835, 0, 0.6362], ["V", "2a", 0.8145, 0, 0.3481], ["O", "2a", 0.0184, 0, 0.7059], ["O", "2a", 0.3053, 0, 0.4169], ["O", "2a", 0.3506, 0, 0.8943], ["O", "2a", 0.663, 0, 0.1104], ["O", "2a", 0.6942, 0, 0.5458], ["O", "2a", 0.9713, 0, 0.2912]], "relaxed_in": "r²SCAN+U (U = 1.7 eV on Mn and 1 eV on V)", "starting_structure": "a calculated one from the Open Quantum Materials Database"}, "ground_state": {"method": "r²SCAN+U", "program": "dft", "energy_above_hull_meV_per_atom": 36, "magnetic_order": "antiferromagnetic"}, "notes_on_the_results": {"notes": ["They are fitted to E = −Σ J e·e over pairs of unit vectors, so a positive J favours parallel spins. There are 6 couplings, out to 7.3 Å, which take in those of longer bonds. Of the couplings, 1 is too small to tell from none, and taken as none. The fit misses the energies by 0.03 meV per spin, where those energies span 7.4 meV per spin.", "All of one atom's couplings add up to: Mn +8.15 meV. In such a sum each counts as positive where it favours this order. In the model, parallel spins lie 0.52 meV per spin above this order, with the structure held.", "In the model this order is stable against every small turn, so no spiral, canting or other order lies lower."]}, "run_times": {"this_property": ["r²SCAN+U single point, 6 runs (18 atoms, spin-polarised): from 31 s to 51 s (both of those: 54 k-points) on 4 vCPUs (Intel Xeon), summing to 4.1 min.", "r²SCAN+U single point, 12 runs (spin-polarised): from 7 s (18 atoms, 48 k-points) to 54 s (36 atoms, 30 k-points) on 16 vCPUs, summing to 4.7 min.", "UppASD, classical Heisenberg Monte Carlo temperature scan with the model's ground state and spin waves (2 spins and 16 couplings per cell, supercells of some thousands of spins): 14 s on 16 vCPUs (Intel Xeon).", "Together these used 96 vCPU-minutes."]}}